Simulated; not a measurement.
{"formula": "W5Mo7", "space_group": "P2/m", "property": "orbital make-up of the electronic states", "method": {"name": "r²SCAN, with Löwdin's projections of the states", "program": "our DFT code", "known_error": "In our tests on 61 crystals, our DFT code and VASP agreed within 0.05 eV on a centre and 1 point on a share nine times in ten, but another choice of orbitals often changes a share by 10 to 60% of itself, and typically moves a centre by 0.1 eV, or by 0.3 for an early metal's d and 0.7 for a metal's p."}, "notes": ["Our DFT code projects the states on free atoms' orbitals, made orthogonal by Löwdin's method, and our own script averages over energy, so counts and shares are approximate.", "A shell's centre is the mean energy of the middle 80% of its filled states, over all its element's atoms, and its marks are the means around their 10% and 90% points. Its count includes its share of the bonds, so a formally empty shell has one too.", "Energies are from the Fermi level, and states are counted down to −17 eV. A shell may have gaps between its marks, so its centre is a mean and needn't be a level. Weight in a distant band can pull a mark far out, and the centre too.", "Densities of states are of both spins, and are converged to about 5%, except beside narrow peaks and in dips. Those at the Fermi level are averaged over about 0.1 eV, so beside a steep edge they take in its tail.", "The rest of the states lies in shells that aren't named, such as most elements' outer s, or in no orbital, as between the atoms. Most metals' empty p shells aren't projected on, so their neighbours' counts and shares take in part of that weight.", "These states are calculated without spin–orbit coupling, which would split W 5d."], "structure": {"cell": {"a": 5.473, "b": 4.467, "c": 7.734, "beta": 90.01}, "sites": [["W", "1a", 0, 0, 0], ["W", "1d", 0.5, 0, 0], ["W", "1f", 0, 0.5, 0.5], ["W", "2n", 0.168, 0.5, 0.8335], ["Mo", "1h", 0.5, 0.5, 0.5], ["Mo", "2m", 0.1663, 0, 0.3333], ["Mo", "2m", 0.333, 0, 0.6662], ["Mo", "2n", 0.3327, 0.5, 0.1671]], "relaxed_in": "r²SCAN", "starting_structure": "a calculated one from the Alexandria database"}, "values": {"filled_shells": {"W 5d": {"electrons_per_atom": 4.9, "centre_eV": -3.13, "lower_mark_eV": -5.1, "upper_mark_eV": -1.2}, "Mo 4d": {"electrons_per_atom": 5.2, "centre_eV": -3.05, "lower_mark_eV": -5.1, "upper_mark_eV": -1.2}}, "states_at_the_fermi_level_per_eV_per_atom": 0.51, "mean_states_per_eV_per_atom_in_ranges_from_the_fermi_level": {"−1.5 to 0 eV": 0.52, "−0.3 to 0 eV": 0.45, "0 to 0.3 eV": 0.55, "0 to 1.5 eV": 0.83}, "shares_at_the_fermi_level_percent": {"Mo 4d": 54, "W 5d": 32, "the rest": 14}, "states_at_the_fermi_level_per_eV_per_atom_of_its_element": {"W 5d": 0.39, "Mo 4d": 0.47}}, "ground_state": {"method": "r²SCAN", "program": "our DFT code", "energy_above_hull_meV_per_atom": 7, "magnetic_order": "none"}, "notes_on_the_results": {"notes": ["Within 1.5 eV of the Fermi level the density of states, per eV and atom and averaged over about 0.1 eV, is highest (1.19) at the upper end of that range. Within 1.5 eV of the Fermi level it is lowest (0.38) at −0.60 eV."]}, "run_times": {"this_property": ["Our DFT code, r²SCAN single point with density of states (12 atoms, 280 k-points, 1,620-point k-mesh for the density of states): 47 s on 16 vCPUs (AMD EPYC)."]}}